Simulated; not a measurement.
{"formula": "La2Pd3AuSn2", "space_group": "P3m1", "property": "surface energy and work function", "of": {"face": "(0 0 0 1)", "terminations": ["half a plane of Au, with La at 1.48 Å beneath it as cut", "half a plane of Au, with Sn at 1.14 Å beneath it as cut"]}, "method": {"name": "r²SCAN on a slab", "program": "dft", "known_error": "In our r²SCAN tests, work functions were 0.2 eV too low on average and up to 0.7 (37 faces of 16 crystals), and five elements' mean surface energies within 21% of measurement; compounds' are untested."}, "notes": ["The surface stress is rough: in our test on one face of a metal, it went from 0.8 to 1.9 N/m with the mesh and the thickness.", "The cut leaves half of one plane on each side, and a face that ends in a whole plane can have very different values.", "The cut breaks 10.4 La–Au (3.09 to 3.26 Å), 10.4 Pd–Au (3.11 to 3.16 Å), 7.8 Au–Sn (2.95 Å) and 5.2 La–Pd (3.10 Å) bonds per nm², for the two new faces together.", "The slab's two sides differ, so its energy and stress are their means, and any pair of numbers is in the order of the terminations.", "The slab is bare and stoichiometric. A learned potential (PET-OMat) chose its cut and starting positions, from which r²SCAN relaxed it, with its middle held. A reconstruction may have been missed, and no other thickness was tried.", "The values leave out spin–orbit coupling."], "values": {"mean_surface_energy_J_per_m2": 1.01, "work_function_eV": [3.14, 4.47], "mean_tensile_surface_stress_averaged_over_directions_N_per_m": 1.1, "outer_atoms_move_out_from_slab_middle_A": [{"Au": 0.01}, {"Au": -0.43}]}, "structure": {"cell": {"a": 4.704, "c": 9.442}, "sites": [["La", "1a", 0, 0, 0], ["La", "1b", "1/3", "2/3", 0.4977], ["Pd", "1a", 0, 0, 0.3142], ["Pd", "1a", 0, 0, 0.6719], ["Pd", "1b", "1/3", "2/3", 0.1729], ["Au", "1b", "1/3", "2/3", 0.843], ["Sn", "1c", "2/3", "1/3", 0.255], ["Sn", "1c", "2/3", "1/3", 0.7223]], "relaxed_in": "r²SCAN", "starting_structure": "a calculated one from the Open Quantum Materials Database", "slab": {"atoms": 32, "thickness_A": 18.9, "surface_cell": {"a": 4.7, "b": 8.15, "gamma": 90.0}}}, "ground_state": {"method": "r²SCAN", "program": "dft", "energy_above_hull_meV_per_atom": 44, "magnetic_order": "none"}, "notes_on_the_results": {"notes": ["Another cut of this face gives 0.99 J/m², as the mean of its two sides."]}, "run_times": {"this_property": ["The learned potential PET-OMat, first guess at the structure, which DFT may not use (8 atoms): 9 s on 4 vCPUs (AMD EPYC).", "The learned potential PET-OMat, screening and relaxations of candidate slabs, 3 runs (at most 112 atoms): from 59 s (1 face) to 3.7 min (12 faces) on 16 vCPUs (AMD EPYC), summing to 5.8 min.", "r²SCAN relaxation in a fixed cell, 6 runs (cell with vacuum): from 16 s (16 atoms, 64 k-points, 5 steps) to 7.2 min (48 atoms, 16 k-points, 6 steps) on 16 vCPUs (Intel Xeon), summing to 20 min.", "r²SCAN single point, 11 runs: from 25 s (16 atoms, 144 k-points, cell with vacuum) to 4.3 min (48 atoms, 36 k-points, cell with vacuum) on 16 vCPUs (Intel Xeon), summing to 26 min.", "r²SCAN single point (8 atoms, 1,008 k-points): 34 s on 4 vCPUs (Intel Xeon).", "Together these used 14 vCPU-hours.", "These runs were for 6 cuts of its faces together."]}}